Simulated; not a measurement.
{"series": "O₂ molecules in amorphous In–Ga–Zn oxides in which Zn is 2/3 of the cations", "what_changes": "how much of the rest is Ga, in place of In, and the rate of cooling where the members' names differ in it", "about": "These values are gathered from the members' own records, and the series may have further members that aren't given here. A pair of members is compared in the methods that have both. The methods disagree on it if two put it in opposite orders, each by more than any stated margin, and it's otherwise too close to tell if one is within that margin. Signs are counted likewise. A percentage is null where the mean size is within the margin. Agreement between methods doesn't show that they're right.", "quantities": [{"quantity": "the mean over sites of the barrier of the lowest hop found at charge 0 (O₂ moves to another place), in eV", "methods_and_checks": ["Plane-wave PAW DFT in our DFT code, in periodic amorphous cells of about 72 metal atoms that a learned potential quenched and r²SCAN relaxed. r²SCAN found the structures, and the hybrids are single points there. DD-PBE0 has 1/ε∞ of exact exchange, and HISS is a double range-separated hybrid. Each site is an O that was chosen beside its cell's widest void. \"HSE06, relaxed\" is no single point, but has each structure converged again in HSE06. At each charge DFT relaxed starting structures about the site. Where a first round of those gave a form of the wanted sort, with an even number of electrons, a learned potential proposed more. The lowest form of that sort was taken, which needn't be the lowest in the cell. Where hops were searched, it then settled, step by step, into any lower minimum that it reaches with its charge kept, either over less than 0.2 eV or, if that minimum is no hop away, by a way no higher than its lowest hop. The film wasn't annealed about it. The two added O stay bonded: as a molecule at 0, a superoxide at −1 and a peroxide at −2. Unlike other even forms, the molecule was relaxed with spin, as a triplet, and has to keep at least 1.4 of its spin of 2 on its own atoms. Two separate added O may lie lower, and so may the charge −4, as two oxide ions. The first starts lay within about 3.5 Å of the chosen O, and were followed wherever they relaxed to. No dispersion correction was added, which would lower a molecule's energy in the film. Its turning and rattling are treated as harmonic vibrations, which is crude in a wide void. A hop moves the defect by over 1.5 Å, or changes which anions are bonded to each other. It keeps its charge all the way, and in r²SCAN has a barrier back of at least 0.15 eV. Ways on which the charge leaves for a band weren't aimed at, and don't count. A hop may only cross the void that it's in, and leaving that can take several times as much, so the lowest doesn't show how mobile it is. It starts beside its cell's widest void, so the barriers to leaving that are probably higher than those between narrower places. Only the triplet's moves to other voids were aimed at, and at most sites only to those in which the molecule has at least 1.6 of its spin. That shuts out narrow voids, and any where it shares its spin with the film's O. A way counts if it keeps 1.4 at every minimum, though it may have less at a saddle. Splitting, or bonding to the film's O as a singlet, may be easier. A hop's barrier is r²SCAN's highest saddle over the start, with no zero-point energy or correction for images. Where it has several, those within 0.1 eV of that one were tested too, and some lower ones, as where its prefactor is large. Its rate adds the waiting time over any of them that lengthens the wait by a quarter or more in some method. An untested one may still be the slowest. A rate is along that one way, and counts no time in any minimum but the start. A hop's end may fall further. A single hop may be undone, so these aren't the activation energies of diffusion. A hop is a site's lowest of its sort in r²SCAN, even where the defect would sooner ionise. A site has no value where none of that sort was converged, and may have none where its search suggests a lower one, so those that have one needn't be typical. Nor has it one in a method in which the hop is shallow, with a filled level at its start or a counted saddle over the conduction edge or within 0.3 eV of it. Of a site's hops that end with the same sort of bonds among anions, only the lowest counts, and none does where a lower way was left unjoined. Two sites that lead to one form and hop count once. The methods share their sites, so they can agree on a difference that is only the sites' scatter. At 14 sites of seven such defects in two compositions, r²SCAN's search was repeated with about twice the starts and paths. Two, of F and Cl in an O's place, found lower starts and hadn't ended. Of the others' 14 lowest barriers, eight stayed within 0.05 eV, and six fell, by 3 to 23%, so a lower hop is often missed. Converged again in cells four times as large, in r²SCAN at the lower cutoff, 13 barriers moved by 0.06 eV (root mean square; 4% of their mean), and one of them by about 20%. Another, which moves 26 atoms, didn't converge there. At the same structures, 94 r²SCAN barriers, none of them O₂'s, differed in VASP by 0.05 eV (root mean square; 4% of their mean), and the oxide ion's by 9%. Against the RPA at the same structures, 131 barriers of F, Cl, N₂ and the oxide ion differed by 8% in r²SCAN, 4% in HSE06, 5% in DD-PBE0 and 14% in HISS (root mean squares, over their mean of 1.3 eV). These defects' prefactors weren't tested, and nor was the harmonic approximation. We know of no measured barrier or rate that is surely this defect's, so these values are unchecked."], "members": [{"member": "In:Ga:Zn = 1:0:2, cooled at 10 K/ps", "note": "Over 4 of 7 sites, with a standard error of about 0.34. Those that have it needn't be typical. At 4 of them, in some method and with electrons at the conduction edge, the defect may sooner change its charge.", "r²SCAN": 1.66, "HSE06": 1.81, "DD-PBE0": 1.81, "HISS": 1.94, "HSE06, relaxed": 1.78}, {"member": "In:Ga:Zn = 0:1:2, cooled at 30 K/ps", "note": "Over 5 of 7 sites, with a standard error of about 0.30. Those that have it needn't be typical. At 5 of them, in some method and with electrons at the conduction edge, the defect may sooner change its charge.", "r²SCAN": 1.35, "HSE06": 1.53, "DD-PBE0": 1.54, "HISS": 1.58, "HSE06, relaxed": 1.51}], "agreement": {"margin": 0.48, "all methods": {"on_each_member's_sign": {"agree": 2, "disagree": 0}, "on_each_pair's_order": {"agree": 0, "disagree": 0, "too_close_to_tell": 1}}, "HSE06 against r²SCAN": {"on_each_member's_sign": {"agree": 2, "disagree": 0}, "on_each_pair's_order": {"agree": 0, "disagree": 0, "too_close_to_tell": 1}, "mean_difference": 0.165, "mean_absolute_difference_as_percent_of_the_mean_size": 11.0, "mean_absolute_difference_in_changes_between_members_as_percent_of_their_mean_size": null}, "DD-PBE0 against r²SCAN": {"on_each_member's_sign": {"agree": 2, "disagree": 0}, "on_each_pair's_order": {"agree": 0, "disagree": 0, "too_close_to_tell": 1}, "mean_difference": 0.17, "mean_absolute_difference_as_percent_of_the_mean_size": 11.3, "mean_absolute_difference_in_changes_between_members_as_percent_of_their_mean_size": null}, "HISS against r²SCAN": {"on_each_member's_sign": {"agree": 2, "disagree": 0}, "on_each_pair's_order": {"agree": 0, "disagree": 0, "too_close_to_tell": 1}, "mean_difference": 0.255, "mean_absolute_difference_as_percent_of_the_mean_size": 16.9, "mean_absolute_difference_in_changes_between_members_as_percent_of_their_mean_size": null}, "HSE06, relaxed against r²SCAN": {"on_each_member's_sign": {"agree": 2, "disagree": 0}, "on_each_pair's_order": {"agree": 0, "disagree": 0, "too_close_to_tell": 1}, "mean_difference": 0.14, "mean_absolute_difference_as_percent_of_the_mean_size": 9.3, "mean_absolute_difference_in_changes_between_members_as_percent_of_their_mean_size": null}}}, {"quantity": "the mean over sites of log10 of the rate per second of the lowest hop found at charge 0 (O₂ moves to another place), at 400 °C", "methods_and_checks": ["Plane-wave PAW DFT in our DFT code, in periodic amorphous cells of about 72 metal atoms that a learned potential quenched and r²SCAN relaxed. r²SCAN found the structures, and the hybrids are single points there. DD-PBE0 has 1/ε∞ of exact exchange, and HISS is a double range-separated hybrid. Each site is an O that was chosen beside its cell's widest void. \"HSE06, relaxed\" is no single point, but has each structure converged again in HSE06. At each charge DFT relaxed starting structures about the site. Where a first round of those gave a form of the wanted sort, with an even number of electrons, a learned potential proposed more. The lowest form of that sort was taken, which needn't be the lowest in the cell. Where hops were searched, it then settled, step by step, into any lower minimum that it reaches with its charge kept, either over less than 0.2 eV or, if that minimum is no hop away, by a way no higher than its lowest hop. The film wasn't annealed about it. The two added O stay bonded: as a molecule at 0, a superoxide at −1 and a peroxide at −2. Unlike other even forms, the molecule was relaxed with spin, as a triplet, and has to keep at least 1.4 of its spin of 2 on its own atoms. Two separate added O may lie lower, and so may the charge −4, as two oxide ions. The first starts lay within about 3.5 Å of the chosen O, and were followed wherever they relaxed to. No dispersion correction was added, which would lower a molecule's energy in the film. Its turning and rattling are treated as harmonic vibrations, which is crude in a wide void. A hop moves the defect by over 1.5 Å, or changes which anions are bonded to each other. It keeps its charge all the way, and in r²SCAN has a barrier back of at least 0.15 eV. Ways on which the charge leaves for a band weren't aimed at, and don't count. A hop may only cross the void that it's in, and leaving that can take several times as much, so the lowest doesn't show how mobile it is. It starts beside its cell's widest void, so the barriers to leaving that are probably higher than those between narrower places. Only the triplet's moves to other voids were aimed at, and at most sites only to those in which the molecule has at least 1.6 of its spin. That shuts out narrow voids, and any where it shares its spin with the film's O. A way counts if it keeps 1.4 at every minimum, though it may have less at a saddle. Splitting, or bonding to the film's O as a singlet, may be easier. A hop's barrier is r²SCAN's highest saddle over the start, with no zero-point energy or correction for images. Where it has several, those within 0.1 eV of that one were tested too, and some lower ones, as where its prefactor is large. Its rate adds the waiting time over any of them that lengthens the wait by a quarter or more in some method. An untested one may still be the slowest. A rate is along that one way, and counts no time in any minimum but the start. A hop's end may fall further. A single hop may be undone, so these aren't the activation energies of diffusion. A hop is a site's lowest of its sort in r²SCAN, even where the defect would sooner ionise. A site has no value where none of that sort was converged, and may have none where its search suggests a lower one, so those that have one needn't be typical. Nor has it one in a method in which the hop is shallow, with a filled level at its start or a counted saddle over the conduction edge or within 0.3 eV of it. Of a site's hops that end with the same sort of bonds among anions, only the lowest counts, and none does where a lower way was left unjoined. Rates are from harmonic transition-state theory with quantum modes and no thermal expansion, times Skodje and Truhlar's tunnelling factor for a parabolic barrier. A prefactor is one saddle's rate divided by exp(−barrier/kT), so it includes the zero-point energy, which the barrier leaves out. Every method's rate has r²SCAN's prefactor, in which any other mode within 15 cm⁻¹ of zero counts as 15. Two sites that lead to one form and hop count once. The methods share their sites, so they can agree on a difference that is only the sites' scatter. At 14 sites of seven such defects in two compositions, r²SCAN's search was repeated with about twice the starts and paths. Two, of F and Cl in an O's place, found lower starts and hadn't ended. Of the others' 14 lowest barriers, eight stayed within 0.05 eV, and six fell, by 3 to 23%, so a lower hop is often missed. Converged again in cells four times as large, in r²SCAN at the lower cutoff, 13 barriers moved by 0.06 eV (root mean square; 4% of their mean), and one of them by about 20%. Another, which moves 26 atoms, didn't converge there. At the same structures, 94 r²SCAN barriers, none of them O₂'s, differed in VASP by 0.05 eV (root mean square; 4% of their mean), and the oxide ion's by 9%. Against the RPA at the same structures, 131 barriers of F, Cl, N₂ and the oxide ion differed by 8% in r²SCAN, 4% in HSE06, 5% in DD-PBE0 and 14% in HISS (root mean squares, over their mean of 1.3 eV). These defects' prefactors weren't tested, and nor was the harmonic approximation. We know of no measured barrier or rate that is surely this defect's, so these values are unchecked."], "members": [{"member": "In:Ga:Zn = 1:0:2, cooled at 10 K/ps", "note": "Over 4 of 7 sites, with a standard error of about 2.36. Those that have it needn't be typical. At 4 of them, in some method and with electrons at the conduction edge, the defect may sooner change its charge.", "r²SCAN": 0.4, "HSE06": -0.7, "DD-PBE0": -0.7, "HISS": -1.7, "HSE06, relaxed": -0.5}, {"member": "In:Ga:Zn = 0:1:2, cooled at 30 K/ps", "note": "Over 5 of 7 sites, with a standard error of about 2.53. Those that have it needn't be typical. At 5 of them, in some method and with electrons at the conduction edge, the defect may sooner change its charge.", "r²SCAN": 1.7, "HSE06": 0.3, "DD-PBE0": 0.2, "HISS": 0.0, "HSE06, relaxed": 0.4}], "agreement": {"margin": 3.58, "all methods": {"on_each_member's_sign": {"agree": 0, "disagree": 0, "too_close_to_tell": 2}, "on_each_pair's_order": {"agree": 0, "disagree": 0, "too_close_to_tell": 1}}, "HSE06 against r²SCAN": {"on_each_member's_sign": {"agree": 0, "disagree": 0, "too_close_to_tell": 2}, "on_each_pair's_order": {"agree": 0, "disagree": 0, "too_close_to_tell": 1}, "mean_difference": -1.25, "mean_absolute_difference_as_percent_of_the_mean_size": null, "mean_absolute_difference_in_changes_between_members_as_percent_of_their_mean_size": null}, "DD-PBE0 against r²SCAN": {"on_each_member's_sign": {"agree": 0, "disagree": 0, "too_close_to_tell": 2}, "on_each_pair's_order": {"agree": 0, "disagree": 0, "too_close_to_tell": 1}, "mean_difference": -1.3, "mean_absolute_difference_as_percent_of_the_mean_size": null, "mean_absolute_difference_in_changes_between_members_as_percent_of_their_mean_size": null}, "HISS against r²SCAN": {"on_each_member's_sign": {"agree": 0, "disagree": 0, "too_close_to_tell": 2}, "on_each_pair's_order": {"agree": 0, "disagree": 0, "too_close_to_tell": 1}, "mean_difference": -1.9, "mean_absolute_difference_as_percent_of_the_mean_size": null, "mean_absolute_difference_in_changes_between_members_as_percent_of_their_mean_size": null}, "HSE06, relaxed against r²SCAN": {"on_each_member's_sign": {"agree": 0, "disagree": 0, "too_close_to_tell": 2}, "on_each_pair's_order": {"agree": 0, "disagree": 0, "too_close_to_tell": 1}, "mean_difference": -1.1, "mean_absolute_difference_as_percent_of_the_mean_size": null, "mean_absolute_difference_in_changes_between_members_as_percent_of_their_mean_size": null}}}, {"quantity": "the mean over sites of the level (0/−2) from the conduction edge, in eV", "methods_and_checks": ["Plane-wave PAW DFT in our DFT code, in periodic amorphous cells of about 72 metal atoms that a learned potential quenched and r²SCAN relaxed. r²SCAN found the structures, and the hybrids are single points there. DD-PBE0 has 1/ε∞ of exact exchange, and HISS is a double range-separated hybrid. Each site is an O that was chosen beside its cell's widest void. \"HSE06, relaxed\" is no single point, but has each structure converged again in HSE06. At each charge DFT relaxed starting structures about the site. Where a first round of those gave a form of the wanted sort, with an even number of electrons, a learned potential proposed more. The lowest form of that sort was taken, which needn't be the lowest in the cell. Where hops were searched, it then settled, step by step, into any lower minimum that it reaches with its charge kept, either over less than 0.2 eV or, if that minimum is no hop away, by a way no higher than its lowest hop. The film wasn't annealed about it. The two added O stay bonded: as a molecule at 0, a superoxide at −1 and a peroxide at −2. Unlike other even forms, the molecule was relaxed with spin, as a triplet, and has to keep at least 1.4 of its spin of 2 on its own atoms. Two separate added O may lie lower, and so may the charge −4, as two oxide ions. The first starts lay within about 3.5 Å of the chosen O, and were followed wherever they relaxed to. No dispersion correction was added, which would lower a molecule's energy in the film. Its turning and rattling are treated as harmonic vibrations, which is crude in a wide void. A formation energy has the Fermi level at the same method's conduction edge, counts O from ½O₂ at rest, and has Kumagai and Oba's correction for a charge's images. A level (q/q′) is the Fermi level at which those charges' lowest forms tie. Unless they say otherwise, levels are counted from the same method's conduction edge in the perfect cell, with its atoms at rest, so a positive one is in the band. The valence edge is that cell's highest filled level, and a level under it means that the holes would rather be in the band. Two charges' forms may lie at different places, and what is calculated from both then includes the energy of that move. A site that has no such form, as one that traps nothing, has no value. Two sites that lead to one form count once. The methods share their sites, so they can agree on a difference that is only the sites' scatter. At 30 sites of ten such defects in three compositions, r²SCAN's search was repeated with up to twice the starts and other random shakes. Of their 55 forms, 51 kept their energy within 0.05 eV. The other four differed by 0.3 to 0.5 eV (20 to 35% of r²SCAN's mean gap), two each way, so a search can miss a lower form. In cells four times as large, relaxed again in r²SCAN at the lower cutoff and with no new search, 55 formation energies moved by 0.13 eV, and 39 levels by 0.12 (root mean squares; both about 9% of that gap). Those of charged added O, of two holes and of two trapped electrons moved by up to 0.5. At the same structures, 16 r²SCAN levels differed in VASP by 0.04 eV, and 47 formation energies by 0.08 (root mean squares; 3 and 6% of that gap). From each method's conduction edge, 27 two-electron levels of added O, and of N, F or Cl in an O's place, lay on average 0.60 eV higher in r²SCAN than in the RPA with G₀W₀'s edge, and 0.42 higher in HSE06 (20 and 14% of G₀W₀'s gap). DD-PBE0's and HISS's differed from the RPA's by 2 and 4% of it (root mean squares). No energy or level of this defect in an amorphous film was compared with a measurement, so those and their trends with composition are unchecked. We found no sound measured energy of a peroxide of In, Ga or Zn. In crystals, the enthalpies of making Li₂O₂, SrO₂ and BaO₂ from their metals' oxides and O₂ were compared with measured ones, at 298 K and with r²SCAN's harmonic modes. HSE06's were too high by 0.29 eV for each added O (a root mean square; 49% of their size), which misses our bar of 0.2 eV, DD-PBE0's by 49%, HISS's by 41% and r²SCAN's by 27%. HSE06's changes between metals were off by 17% of the measured changes, within our bar of 50%. HSE06's gap of amorphous InGaZnO₄ is 21% under measured ones, and DD-PBE0's and HISS's are 8 to 9% over."], "members": [{"member": "In:Ga:Zn = 1:0:2, cooled at 10 K/ps", "note": "Over 7 of 7 sites, with a standard error of about 0.08. Hops were searched at 7 sites, which lets a form settle lower.", "r²SCAN": -0.36, "HSE06": -0.63, "DD-PBE0": -0.93, "HISS": -1.15, "HSE06, relaxed": -0.64}, {"member": "In:Ga:Zn = 1:1:4, cooled at 10 K/ps", "note": "Over 6 of 6 sites, with a standard error of about 0.05. Hops were searched at 6 sites, which lets a form settle lower.", "r²SCAN": -0.33, "HSE06": -0.6, "DD-PBE0": -0.99, "HISS": -1.06, "HSE06, relaxed": -0.61}, {"member": "In:Ga:Zn = 0:1:2, cooled at 30 K/ps", "note": "Over 7 of 7 sites, with a standard error of about 0.04. Hops were searched at 7 sites, which lets a form settle lower.", "r²SCAN": -0.45, "HSE06": -0.7, "DD-PBE0": -1.21, "HISS": -1.12, "HSE06, relaxed": -0.72}], "agreement": {"margin": 0.12, "all methods": {"on_each_member's_sign": {"agree": 3, "disagree": 0}, "on_each_pair's_order": {"agree": 0, "disagree": 0, "too_close_to_tell": 3}}, "HSE06 against r²SCAN": {"on_each_member's_sign": {"agree": 3, "disagree": 0}, "on_each_pair's_order": {"agree": 0, "disagree": 0, "too_close_to_tell": 3}, "mean_difference": -0.263, "mean_absolute_difference_as_percent_of_the_mean_size": 69.3, "mean_absolute_difference_in_changes_between_members_as_percent_of_their_mean_size": null}, "DD-PBE0 against r²SCAN": {"on_each_member's_sign": {"agree": 3, "disagree": 0}, "on_each_pair's_order": {"agree": 0, "disagree": 0, "too_close_to_tell": 3}, "mean_difference": -0.663, "mean_absolute_difference_as_percent_of_the_mean_size": 174.6, "mean_absolute_difference_in_changes_between_members_as_percent_of_their_mean_size": null}, "HISS against r²SCAN": {"on_each_member's_sign": {"agree": 3, "disagree": 0}, "on_each_pair's_order": {"agree": 0, "disagree": 0, "too_close_to_tell": 3}, "mean_difference": -0.73, "mean_absolute_difference_as_percent_of_the_mean_size": 192.1, "mean_absolute_difference_in_changes_between_members_as_percent_of_their_mean_size": null}, "HSE06, relaxed against r²SCAN": {"on_each_member's_sign": {"agree": 3, "disagree": 0}, "on_each_pair's_order": {"agree": 0, "disagree": 0, "too_close_to_tell": 3}, "mean_difference": -0.277, "mean_absolute_difference_as_percent_of_the_mean_size": 72.8, "mean_absolute_difference_in_changes_between_members_as_percent_of_their_mean_size": null}}}, {"quantity": "the mean over sites of the level (0/−1) from the conduction edge, in eV", "methods_and_checks": ["Plane-wave PAW DFT in our DFT code, in periodic amorphous cells of about 72 metal atoms that a learned potential quenched and r²SCAN relaxed. r²SCAN found the structures, and the hybrids are single points there. DD-PBE0 has 1/ε∞ of exact exchange, and HISS is a double range-separated hybrid. Each site is an O that was chosen beside its cell's widest void. \"HSE06, relaxed\" is no single point, but has each structure converged again in HSE06. At each charge DFT relaxed starting structures about the site. Where a first round of those gave a form of the wanted sort, with an even number of electrons, a learned potential proposed more. The lowest form of that sort was taken, which needn't be the lowest in the cell. Where hops were searched, it then settled, step by step, into any lower minimum that it reaches with its charge kept, either over less than 0.2 eV or, if that minimum is no hop away, by a way no higher than its lowest hop. The film wasn't annealed about it. The two added O stay bonded: as a molecule at 0, a superoxide at −1 and a peroxide at −2. Unlike other even forms, the molecule was relaxed with spin, as a triplet, and has to keep at least 1.4 of its spin of 2 on its own atoms. Two separate added O may lie lower, and so may the charge −4, as two oxide ions. The first starts lay within about 3.5 Å of the chosen O, and were followed wherever they relaxed to. No dispersion correction was added, which would lower a molecule's energy in the film. Its turning and rattling are treated as harmonic vibrations, which is crude in a wide void. A formation energy has the Fermi level at the same method's conduction edge, counts O from ½O₂ at rest, and has Kumagai and Oba's correction for a charge's images. A level (q/q′) is the Fermi level at which those charges' lowest forms tie. Unless they say otherwise, levels are counted from the same method's conduction edge in the perfect cell, with its atoms at rest, so a positive one is in the band. The valence edge is that cell's highest filled level, and a level under it means that the holes would rather be in the band. Two charges' forms may lie at different places, and what is calculated from both then includes the energy of that move. A site that has no such form, as one that traps nothing, has no value. Two sites that lead to one form count once. The methods share their sites, so they can agree on a difference that is only the sites' scatter. At 30 sites of ten such defects in three compositions, r²SCAN's search was repeated with up to twice the starts and other random shakes. Of their 55 forms, 51 kept their energy within 0.05 eV. The other four differed by 0.3 to 0.5 eV (20 to 35% of r²SCAN's mean gap), two each way, so a search can miss a lower form. In cells four times as large, relaxed again in r²SCAN at the lower cutoff and with no new search, 55 formation energies moved by 0.13 eV, and 39 levels by 0.12 (root mean squares; both about 9% of that gap). Those of charged added O, of two holes and of two trapped electrons moved by up to 0.5. At the same structures, 16 r²SCAN levels differed in VASP by 0.04 eV, and 47 formation energies by 0.08 (root mean squares; 3 and 6% of that gap). From each method's conduction edge, 27 two-electron levels of added O, and of N, F or Cl in an O's place, lay on average 0.60 eV higher in r²SCAN than in the RPA with G₀W₀'s edge, and 0.42 higher in HSE06 (20 and 14% of G₀W₀'s gap). DD-PBE0's and HISS's differed from the RPA's by 2 and 4% of it (root mean squares). No energy or level of this defect in an amorphous film was compared with a measurement, so those and their trends with composition are unchecked. We found no sound measured energy of a peroxide of In, Ga or Zn. In crystals, the enthalpies of making Li₂O₂, SrO₂ and BaO₂ from their metals' oxides and O₂ were compared with measured ones, at 298 K and with r²SCAN's harmonic modes. HSE06's were too high by 0.29 eV for each added O (a root mean square; 49% of their size), which misses our bar of 0.2 eV, DD-PBE0's by 49%, HISS's by 41% and r²SCAN's by 27%. HSE06's changes between metals were off by 17% of the measured changes, within our bar of 50%. HSE06's gap of amorphous InGaZnO₄ is 21% under measured ones, and DD-PBE0's and HISS's are 8 to 9% over."], "members": [{"member": "In:Ga:Zn = 1:0:2, cooled at 10 K/ps", "note": "Over 7 of 7 sites, with a standard error of about 0.15. Hops were searched at 7 sites, which lets a form settle lower.", "r²SCAN": -0.56, "HSE06": -0.89, "DD-PBE0": -1.2, "HISS": -1.48, "HSE06, relaxed": -0.89}, {"member": "In:Ga:Zn = 1:1:4, cooled at 10 K/ps", "note": "Over 6 of 6 sites, with a standard error of about 0.07. Hops were searched at 6 sites, which lets a form settle lower.", "r²SCAN": -0.55, "HSE06": -0.85, "DD-PBE0": -1.25, "HISS": -1.31, "HSE06, relaxed": -0.85}, {"member": "In:Ga:Zn = 0:1:2, cooled at 30 K/ps", "note": "Over 7 of 7 sites, with a standard error of about 0.08. Hops were searched at 7 sites, which lets a form settle lower.", "r²SCAN": -0.47, "HSE06": -0.74, "DD-PBE0": -1.24, "HISS": -1.15, "HSE06, relaxed": -0.75}], "agreement": {"margin": 0.21, "all methods": {"on_each_member's_sign": {"agree": 3, "disagree": 0}, "on_each_pair's_order": {"agree": 0, "disagree": 0, "too_close_to_tell": 3}}, "HSE06 against r²SCAN": {"on_each_member's_sign": {"agree": 3, "disagree": 0}, "on_each_pair's_order": {"agree": 0, "disagree": 0, "too_close_to_tell": 3}, "mean_difference": -0.3, "mean_absolute_difference_as_percent_of_the_mean_size": 57.0, "mean_absolute_difference_in_changes_between_members_as_percent_of_their_mean_size": null}, "DD-PBE0 against r²SCAN": {"on_each_member's_sign": {"agree": 3, "disagree": 0}, "on_each_pair's_order": {"agree": 0, "disagree": 0, "too_close_to_tell": 3}, "mean_difference": -0.703, "mean_absolute_difference_as_percent_of_the_mean_size": 133.5, "mean_absolute_difference_in_changes_between_members_as_percent_of_their_mean_size": null}, "HISS against r²SCAN": {"on_each_member's_sign": {"agree": 3, "disagree": 0}, "on_each_pair's_order": {"agree": 0, "disagree": 0, "too_close_to_tell": 3}, "mean_difference": -0.787, "mean_absolute_difference_as_percent_of_the_mean_size": 149.4, "mean_absolute_difference_in_changes_between_members_as_percent_of_their_mean_size": null}, "HSE06, relaxed against r²SCAN": {"on_each_member's_sign": {"agree": 3, "disagree": 0}, "on_each_pair's_order": {"agree": 0, "disagree": 0, "too_close_to_tell": 3}, "mean_difference": -0.303, "mean_absolute_difference_as_percent_of_the_mean_size": 57.6, "mean_absolute_difference_in_changes_between_members_as_percent_of_their_mean_size": null}}}, {"quantity": "the mean over sites of the level (−1/−2) from the conduction edge, in eV", "methods_and_checks": ["Plane-wave PAW DFT in our DFT code, in periodic amorphous cells of about 72 metal atoms that a learned potential quenched and r²SCAN relaxed. r²SCAN found the structures, and the hybrids are single points there. DD-PBE0 has 1/ε∞ of exact exchange, and HISS is a double range-separated hybrid. Each site is an O that was chosen beside its cell's widest void. \"HSE06, relaxed\" is no single point, but has each structure converged again in HSE06. At each charge DFT relaxed starting structures about the site. Where a first round of those gave a form of the wanted sort, with an even number of electrons, a learned potential proposed more. The lowest form of that sort was taken, which needn't be the lowest in the cell. Where hops were searched, it then settled, step by step, into any lower minimum that it reaches with its charge kept, either over less than 0.2 eV or, if that minimum is no hop away, by a way no higher than its lowest hop. The film wasn't annealed about it. The two added O stay bonded: as a molecule at 0, a superoxide at −1 and a peroxide at −2. Unlike other even forms, the molecule was relaxed with spin, as a triplet, and has to keep at least 1.4 of its spin of 2 on its own atoms. Two separate added O may lie lower, and so may the charge −4, as two oxide ions. The first starts lay within about 3.5 Å of the chosen O, and were followed wherever they relaxed to. No dispersion correction was added, which would lower a molecule's energy in the film. Its turning and rattling are treated as harmonic vibrations, which is crude in a wide void. A formation energy has the Fermi level at the same method's conduction edge, counts O from ½O₂ at rest, and has Kumagai and Oba's correction for a charge's images. A level (q/q′) is the Fermi level at which those charges' lowest forms tie. Unless they say otherwise, levels are counted from the same method's conduction edge in the perfect cell, with its atoms at rest, so a positive one is in the band. The valence edge is that cell's highest filled level, and a level under it means that the holes would rather be in the band. Two charges' forms may lie at different places, and what is calculated from both then includes the energy of that move. A site that has no such form, as one that traps nothing, has no value. Two sites that lead to one form count once. The methods share their sites, so they can agree on a difference that is only the sites' scatter. At 30 sites of ten such defects in three compositions, r²SCAN's search was repeated with up to twice the starts and other random shakes. Of their 55 forms, 51 kept their energy within 0.05 eV. The other four differed by 0.3 to 0.5 eV (20 to 35% of r²SCAN's mean gap), two each way, so a search can miss a lower form. In cells four times as large, relaxed again in r²SCAN at the lower cutoff and with no new search, 55 formation energies moved by 0.13 eV, and 39 levels by 0.12 (root mean squares; both about 9% of that gap). Those of charged added O, of two holes and of two trapped electrons moved by up to 0.5. At the same structures, 16 r²SCAN levels differed in VASP by 0.04 eV, and 47 formation energies by 0.08 (root mean squares; 3 and 6% of that gap). From each method's conduction edge, 27 two-electron levels of added O, and of N, F or Cl in an O's place, lay on average 0.60 eV higher in r²SCAN than in the RPA with G₀W₀'s edge, and 0.42 higher in HSE06 (20 and 14% of G₀W₀'s gap). DD-PBE0's and HISS's differed from the RPA's by 2 and 4% of it (root mean squares). No energy or level of this defect in an amorphous film was compared with a measurement, so those and their trends with composition are unchecked. We found no sound measured energy of a peroxide of In, Ga or Zn. In crystals, the enthalpies of making Li₂O₂, SrO₂ and BaO₂ from their metals' oxides and O₂ were compared with measured ones, at 298 K and with r²SCAN's harmonic modes. HSE06's were too high by 0.29 eV for each added O (a root mean square; 49% of their size), which misses our bar of 0.2 eV, DD-PBE0's by 49%, HISS's by 41% and r²SCAN's by 27%. HSE06's changes between metals were off by 17% of the measured changes, within our bar of 50%. HSE06's gap of amorphous InGaZnO₄ is 21% under measured ones, and DD-PBE0's and HISS's are 8 to 9% over."], "members": [{"member": "In:Ga:Zn = 1:0:2, cooled at 10 K/ps", "note": "Over 7 of 7 sites, with a standard error of about 0.11. Hops were searched at 7 sites, which lets a form settle lower.", "r²SCAN": -0.15, "HSE06": -0.37, "DD-PBE0": -0.67, "HISS": -0.81, "HSE06, relaxed": -0.38}, {"member": "In:Ga:Zn = 1:1:4, cooled at 10 K/ps", "note": "Over 6 of 6 sites, with a standard error of about 0.10. Hops were searched at 6 sites, which lets a form settle lower.", "r²SCAN": -0.11, "HSE06": -0.35, "DD-PBE0": -0.74, "HISS": -0.8, "HSE06, relaxed": -0.37}, {"member": "In:Ga:Zn = 0:1:2, cooled at 30 K/ps", "note": "Over 7 of 7 sites, with a standard error of about 0.04. Hops were searched at 7 sites, which lets a form settle lower.", "r²SCAN": -0.44, "HSE06": -0.67, "DD-PBE0": -1.18, "HISS": -1.1, "HSE06, relaxed": -0.69}], "agreement": {"margin": 0.16, "all methods": {"on_each_member's_sign": {"agree": 1, "disagree": 0, "too_close_to_tell": 2}, "on_each_pair's_order": {"agree": 2, "disagree": 0, "too_close_to_tell": 1}}, "HSE06 against r²SCAN": {"on_each_member's_sign": {"agree": 1, "disagree": 0, "too_close_to_tell": 2}, "on_each_pair's_order": {"agree": 2, "disagree": 0, "too_close_to_tell": 1}, "mean_difference": -0.23, "mean_absolute_difference_as_percent_of_the_mean_size": 98.6, "mean_absolute_difference_in_changes_between_members_as_percent_of_their_mean_size": 6.1}, "DD-PBE0 against r²SCAN": {"on_each_member's_sign": {"agree": 1, "disagree": 0, "too_close_to_tell": 2}, "on_each_pair's_order": {"agree": 2, "disagree": 0, "too_close_to_tell": 1}, "mean_difference": -0.63, "mean_absolute_difference_as_percent_of_the_mean_size": 270.0, "mean_absolute_difference_in_changes_between_members_as_percent_of_their_mean_size": 66.7}, "HISS against r²SCAN": {"on_each_member's_sign": {"agree": 1, "disagree": 0, "too_close_to_tell": 2}, "on_each_pair's_order": {"agree": 2, "disagree": 0, "too_close_to_tell": 1}, "mean_difference": -0.67, "mean_absolute_difference_as_percent_of_the_mean_size": 287.1, "mean_absolute_difference_in_changes_between_members_as_percent_of_their_mean_size": 9.1}, "HSE06, relaxed against r²SCAN": {"on_each_member's_sign": {"agree": 1, "disagree": 0, "too_close_to_tell": 2}, "on_each_pair's_order": {"agree": 2, "disagree": 0, "too_close_to_tell": 1}, "mean_difference": -0.247, "mean_absolute_difference_as_percent_of_the_mean_size": 105.7, "mean_absolute_difference_in_changes_between_members_as_percent_of_their_mean_size": 9.1}}}, {"quantity": "the mean over sites of the correlation energy U, which is the second electron's level less the first's, in eV", "methods_and_checks": ["Plane-wave PAW DFT in our DFT code, in periodic amorphous cells of about 72 metal atoms that a learned potential quenched and r²SCAN relaxed. r²SCAN found the structures, and the hybrids are single points there. DD-PBE0 has 1/ε∞ of exact exchange, and HISS is a double range-separated hybrid. Each site is an O that was chosen beside its cell's widest void. \"HSE06, relaxed\" is no single point, but has each structure converged again in HSE06. At each charge DFT relaxed starting structures about the site. Where a first round of those gave a form of the wanted sort, with an even number of electrons, a learned potential proposed more. The lowest form of that sort was taken, which needn't be the lowest in the cell. Where hops were searched, it then settled, step by step, into any lower minimum that it reaches with its charge kept, either over less than 0.2 eV or, if that minimum is no hop away, by a way no higher than its lowest hop. The film wasn't annealed about it. The two added O stay bonded: as a molecule at 0, a superoxide at −1 and a peroxide at −2. Unlike other even forms, the molecule was relaxed with spin, as a triplet, and has to keep at least 1.4 of its spin of 2 on its own atoms. Two separate added O may lie lower, and so may the charge −4, as two oxide ions. The first starts lay within about 3.5 Å of the chosen O, and were followed wherever they relaxed to. No dispersion correction was added, which would lower a molecule's energy in the film. Its turning and rattling are treated as harmonic vibrations, which is crude in a wide void. A formation energy has the Fermi level at the same method's conduction edge, counts O from ½O₂ at rest, and has Kumagai and Oba's correction for a charge's images. A level (q/q′) is the Fermi level at which those charges' lowest forms tie. Unless they say otherwise, levels are counted from the same method's conduction edge in the perfect cell, with its atoms at rest, so a positive one is in the band. The valence edge is that cell's highest filled level, and a level under it means that the holes would rather be in the band. Two charges' forms may lie at different places, and what is calculated from both then includes the energy of that move. A site that has no such form, as one that traps nothing, has no value. Two sites that lead to one form count once. The methods share their sites, so they can agree on a difference that is only the sites' scatter. At 30 sites of ten such defects in three compositions, r²SCAN's search was repeated with up to twice the starts and other random shakes. Of their 55 forms, 51 kept their energy within 0.05 eV. The other four differed by 0.3 to 0.5 eV (20 to 35% of r²SCAN's mean gap), two each way, so a search can miss a lower form. In cells four times as large, relaxed again in r²SCAN at the lower cutoff and with no new search, 55 formation energies moved by 0.13 eV, and 39 levels by 0.12 (root mean squares; both about 9% of that gap). Those of charged added O, of two holes and of two trapped electrons moved by up to 0.5. At the same structures, 16 r²SCAN levels differed in VASP by 0.04 eV, and 47 formation energies by 0.08 (root mean squares; 3 and 6% of that gap). From each method's conduction edge, 27 two-electron levels of added O, and of N, F or Cl in an O's place, lay on average 0.60 eV higher in r²SCAN than in the RPA with G₀W₀'s edge, and 0.42 higher in HSE06 (20 and 14% of G₀W₀'s gap). DD-PBE0's and HISS's differed from the RPA's by 2 and 4% of it (root mean squares). No energy or level of this defect in an amorphous film was compared with a measurement, so those and their trends with composition are unchecked. We found no sound measured energy of a peroxide of In, Ga or Zn. In crystals, the enthalpies of making Li₂O₂, SrO₂ and BaO₂ from their metals' oxides and O₂ were compared with measured ones, at 298 K and with r²SCAN's harmonic modes. HSE06's were too high by 0.29 eV for each added O (a root mean square; 49% of their size), which misses our bar of 0.2 eV, DD-PBE0's by 49%, HISS's by 41% and r²SCAN's by 27%. HSE06's changes between metals were off by 17% of the measured changes, within our bar of 50%. HSE06's gap of amorphous InGaZnO₄ is 21% under measured ones, and DD-PBE0's and HISS's are 8 to 9% over."], "members": [{"member": "In:Ga:Zn = 1:0:2, cooled at 10 K/ps", "note": "Over 7 of 7 sites, with a standard error of about 0.20. Hops were searched at 7 sites, which lets a form settle lower.", "r²SCAN": 0.41, "HSE06": 0.52, "DD-PBE0": 0.52, "HISS": 0.67, "HSE06, relaxed": 0.51}, {"member": "In:Ga:Zn = 1:1:4, cooled at 10 K/ps", "note": "Over 6 of 6 sites, with a standard error of about 0.13. Hops were searched at 6 sites, which lets a form settle lower.", "r²SCAN": 0.44, "HSE06": 0.5, "DD-PBE0": 0.51, "HISS": 0.51, "HSE06, relaxed": 0.49}, {"member": "In:Ga:Zn = 0:1:2, cooled at 30 K/ps", "note": "Over 7 of 7 sites, with a standard error of about 0.10. Hops were searched at 7 sites, which lets a form settle lower.", "r²SCAN": 0.03, "HSE06": 0.06, "DD-PBE0": 0.06, "HISS": 0.05, "HSE06, relaxed": 0.06}], "agreement": {"margin": 0.28, "all methods": {"on_each_member's_sign": {"agree": 2, "disagree": 0, "too_close_to_tell": 1}, "on_each_pair's_order": {"agree": 2, "disagree": 0, "too_close_to_tell": 1}}, "HSE06 against r²SCAN": {"on_each_member's_sign": {"agree": 2, "disagree": 0, "too_close_to_tell": 1}, "on_each_pair's_order": {"agree": 2, "disagree": 0, "too_close_to_tell": 1}, "mean_difference": 0.0667, "mean_absolute_difference_as_percent_of_the_mean_size": 22.7, "mean_absolute_difference_in_changes_between_members_as_percent_of_their_mean_size": null}, "DD-PBE0 against r²SCAN": {"on_each_member's_sign": {"agree": 2, "disagree": 0, "too_close_to_tell": 1}, "on_each_pair's_order": {"agree": 2, "disagree": 0, "too_close_to_tell": 1}, "mean_difference": 0.07, "mean_absolute_difference_as_percent_of_the_mean_size": 23.9, "mean_absolute_difference_in_changes_between_members_as_percent_of_their_mean_size": null}, "HISS against r²SCAN": {"on_each_member's_sign": {"agree": 2, "disagree": 0, "too_close_to_tell": 1}, "on_each_pair's_order": {"agree": 2, "disagree": 0, "too_close_to_tell": 1}, "mean_difference": 0.117, "mean_absolute_difference_as_percent_of_the_mean_size": 39.8, "mean_absolute_difference_in_changes_between_members_as_percent_of_their_mean_size": null}, "HSE06, relaxed against r²SCAN": {"on_each_member's_sign": {"agree": 2, "disagree": 0, "too_close_to_tell": 1}, "on_each_pair's_order": {"agree": 2, "disagree": 0, "too_close_to_tell": 1}, "mean_difference": 0.06, "mean_absolute_difference_as_percent_of_the_mean_size": 20.5, "mean_absolute_difference_in_changes_between_members_as_percent_of_their_mean_size": null}}}, {"quantity": "the mean over sites of the formation energy at charge 0, in eV", "methods_and_checks": ["Plane-wave PAW DFT in our DFT code, in periodic amorphous cells of about 72 metal atoms that a learned potential quenched and r²SCAN relaxed. r²SCAN found the structures, and the hybrids are single points there. DD-PBE0 has 1/ε∞ of exact exchange, and HISS is a double range-separated hybrid. Each site is an O that was chosen beside its cell's widest void. \"HSE06, relaxed\" is no single point, but has each structure converged again in HSE06. At each charge DFT relaxed starting structures about the site. Where a first round of those gave a form of the wanted sort, with an even number of electrons, a learned potential proposed more. The lowest form of that sort was taken, which needn't be the lowest in the cell. Where hops were searched, it then settled, step by step, into any lower minimum that it reaches with its charge kept, either over less than 0.2 eV or, if that minimum is no hop away, by a way no higher than its lowest hop. The film wasn't annealed about it. The two added O stay bonded: as a molecule at 0, a superoxide at −1 and a peroxide at −2. Unlike other even forms, the molecule was relaxed with spin, as a triplet, and has to keep at least 1.4 of its spin of 2 on its own atoms. Two separate added O may lie lower, and so may the charge −4, as two oxide ions. The first starts lay within about 3.5 Å of the chosen O, and were followed wherever they relaxed to. No dispersion correction was added, which would lower a molecule's energy in the film. Its turning and rattling are treated as harmonic vibrations, which is crude in a wide void. A formation energy has the Fermi level at the same method's conduction edge, counts O from ½O₂ at rest, and has Kumagai and Oba's correction for a charge's images. A level (q/q′) is the Fermi level at which those charges' lowest forms tie. Unless they say otherwise, levels are counted from the same method's conduction edge in the perfect cell, with its atoms at rest, so a positive one is in the band. The valence edge is that cell's highest filled level, and a level under it means that the holes would rather be in the band. Two charges' forms may lie at different places, and what is calculated from both then includes the energy of that move. A site that has no such form, as one that traps nothing, has no value. Two sites that lead to one form count once. The methods share their sites, so they can agree on a difference that is only the sites' scatter. At 30 sites of ten such defects in three compositions, r²SCAN's search was repeated with up to twice the starts and other random shakes. Of their 55 forms, 51 kept their energy within 0.05 eV. The other four differed by 0.3 to 0.5 eV (20 to 35% of r²SCAN's mean gap), two each way, so a search can miss a lower form. In cells four times as large, relaxed again in r²SCAN at the lower cutoff and with no new search, 55 formation energies moved by 0.13 eV, and 39 levels by 0.12 (root mean squares; both about 9% of that gap). Those of charged added O, of two holes and of two trapped electrons moved by up to 0.5. At the same structures, 16 r²SCAN levels differed in VASP by 0.04 eV, and 47 formation energies by 0.08 (root mean squares; 3 and 6% of that gap). From each method's conduction edge, 27 two-electron levels of added O, and of N, F or Cl in an O's place, lay on average 0.60 eV higher in r²SCAN than in the RPA with G₀W₀'s edge, and 0.42 higher in HSE06 (20 and 14% of G₀W₀'s gap). DD-PBE0's and HISS's differed from the RPA's by 2 and 4% of it (root mean squares). No energy or level of this defect in an amorphous film was compared with a measurement, so those and their trends with composition are unchecked. We found no sound measured energy of a peroxide of In, Ga or Zn. In crystals, the enthalpies of making Li₂O₂, SrO₂ and BaO₂ from their metals' oxides and O₂ were compared with measured ones, at 298 K and with r²SCAN's harmonic modes. HSE06's were too high by 0.29 eV for each added O (a root mean square; 49% of their size), which misses our bar of 0.2 eV, DD-PBE0's by 49%, HISS's by 41% and r²SCAN's by 27%. HSE06's changes between metals were off by 17% of the measured changes, within our bar of 50%. HSE06's gap of amorphous InGaZnO₄ is 21% under measured ones, and DD-PBE0's and HISS's are 8 to 9% over."], "members": [{"member": "In:Ga:Zn = 1:0:2, cooled at 10 K/ps", "note": "Over 7 of 7 sites, with a standard error of about 0.20. Hops were searched at 7 sites, which lets a form settle lower.", "r²SCAN": 0.93, "HSE06": 1.53, "DD-PBE0": 1.52, "HISS": 1.5, "HSE06, relaxed": 1.48}, {"member": "In:Ga:Zn = 1:1:4, cooled at 10 K/ps", "note": "Over 6 of 6 sites, with a standard error of about 0.13. Hops were searched at 6 sites, which lets a form settle lower.", "r²SCAN": 0.49, "HSE06": 1.02, "DD-PBE0": 1.0, "HISS": 0.95, "HSE06, relaxed": 0.97}, {"member": "In:Ga:Zn = 0:1:2, cooled at 30 K/ps", "note": "Over 7 of 7 sites, with a standard error of about 0.12. Hops were searched at 7 sites, which lets a form settle lower.", "r²SCAN": 0.13, "HSE06": 0.52, "DD-PBE0": 0.5, "HISS": 0.45, "HSE06, relaxed": 0.5}], "agreement": {"margin": 0.28, "all methods": {"on_each_member's_sign": {"agree": 2, "disagree": 0, "too_close_to_tell": 1}, "on_each_pair's_order": {"agree": 3, "disagree": 0}}, "HSE06 against r²SCAN": {"on_each_member's_sign": {"agree": 2, "disagree": 0, "too_close_to_tell": 1}, "on_each_pair's_order": {"agree": 3, "disagree": 0}, "mean_difference": 0.507, "mean_absolute_difference_as_percent_of_the_mean_size": 98.1, "mean_absolute_difference_in_changes_between_members_as_percent_of_their_mean_size": 26.2}, "DD-PBE0 against r²SCAN": {"on_each_member's_sign": {"agree": 2, "disagree": 0, "too_close_to_tell": 1}, "on_each_pair's_order": {"agree": 3, "disagree": 0}, "mean_difference": 0.49, "mean_absolute_difference_as_percent_of_the_mean_size": 94.8, "mean_absolute_difference_in_changes_between_members_as_percent_of_their_mean_size": 27.5}, "HISS against r²SCAN": {"on_each_member's_sign": {"agree": 2, "disagree": 0, "too_close_to_tell": 1}, "on_each_pair's_order": {"agree": 3, "disagree": 0}, "mean_difference": 0.45, "mean_absolute_difference_as_percent_of_the_mean_size": 87.1, "mean_absolute_difference_in_changes_between_members_as_percent_of_their_mean_size": 31.2}, "HSE06, relaxed against r²SCAN": {"on_each_member's_sign": {"agree": 2, "disagree": 0, "too_close_to_tell": 1}, "on_each_pair's_order": {"agree": 3, "disagree": 0}, "mean_difference": 0.467, "mean_absolute_difference_as_percent_of_the_mean_size": 90.3, "mean_absolute_difference_in_changes_between_members_as_percent_of_their_mean_size": 22.5}}}, {"quantity": "the mean over sites of the formation energy at charge −1, in eV", "methods_and_checks": ["Plane-wave PAW DFT in our DFT code, in periodic amorphous cells of about 72 metal atoms that a learned potential quenched and r²SCAN relaxed. r²SCAN found the structures, and the hybrids are single points there. DD-PBE0 has 1/ε∞ of exact exchange, and HISS is a double range-separated hybrid. Each site is an O that was chosen beside its cell's widest void. \"HSE06, relaxed\" is no single point, but has each structure converged again in HSE06. At each charge DFT relaxed starting structures about the site. Where a first round of those gave a form of the wanted sort, with an even number of electrons, a learned potential proposed more. The lowest form of that sort was taken, which needn't be the lowest in the cell. Where hops were searched, it then settled, step by step, into any lower minimum that it reaches with its charge kept, either over less than 0.2 eV or, if that minimum is no hop away, by a way no higher than its lowest hop. The film wasn't annealed about it. The two added O stay bonded: as a molecule at 0, a superoxide at −1 and a peroxide at −2. Unlike other even forms, the molecule was relaxed with spin, as a triplet, and has to keep at least 1.4 of its spin of 2 on its own atoms. Two separate added O may lie lower, and so may the charge −4, as two oxide ions. The first starts lay within about 3.5 Å of the chosen O, and were followed wherever they relaxed to. No dispersion correction was added, which would lower a molecule's energy in the film. Its turning and rattling are treated as harmonic vibrations, which is crude in a wide void. A formation energy has the Fermi level at the same method's conduction edge, counts O from ½O₂ at rest, and has Kumagai and Oba's correction for a charge's images. A level (q/q′) is the Fermi level at which those charges' lowest forms tie. Unless they say otherwise, levels are counted from the same method's conduction edge in the perfect cell, with its atoms at rest, so a positive one is in the band. The valence edge is that cell's highest filled level, and a level under it means that the holes would rather be in the band. Two charges' forms may lie at different places, and what is calculated from both then includes the energy of that move. A site that has no such form, as one that traps nothing, has no value. Two sites that lead to one form count once. The methods share their sites, so they can agree on a difference that is only the sites' scatter. At 30 sites of ten such defects in three compositions, r²SCAN's search was repeated with up to twice the starts and other random shakes. Of their 55 forms, 51 kept their energy within 0.05 eV. The other four differed by 0.3 to 0.5 eV (20 to 35% of r²SCAN's mean gap), two each way, so a search can miss a lower form. In cells four times as large, relaxed again in r²SCAN at the lower cutoff and with no new search, 55 formation energies moved by 0.13 eV, and 39 levels by 0.12 (root mean squares; both about 9% of that gap). Those of charged added O, of two holes and of two trapped electrons moved by up to 0.5. At the same structures, 16 r²SCAN levels differed in VASP by 0.04 eV, and 47 formation energies by 0.08 (root mean squares; 3 and 6% of that gap). From each method's conduction edge, 27 two-electron levels of added O, and of N, F or Cl in an O's place, lay on average 0.60 eV higher in r²SCAN than in the RPA with G₀W₀'s edge, and 0.42 higher in HSE06 (20 and 14% of G₀W₀'s gap). DD-PBE0's and HISS's differed from the RPA's by 2 and 4% of it (root mean squares). No energy or level of this defect in an amorphous film was compared with a measurement, so those and their trends with composition are unchecked. We found no sound measured energy of a peroxide of In, Ga or Zn. In crystals, the enthalpies of making Li₂O₂, SrO₂ and BaO₂ from their metals' oxides and O₂ were compared with measured ones, at 298 K and with r²SCAN's harmonic modes. HSE06's were too high by 0.29 eV for each added O (a root mean square; 49% of their size), which misses our bar of 0.2 eV, DD-PBE0's by 49%, HISS's by 41% and r²SCAN's by 27%. HSE06's changes between metals were off by 17% of the measured changes, within our bar of 50%. HSE06's gap of amorphous InGaZnO₄ is 21% under measured ones, and DD-PBE0's and HISS's are 8 to 9% over."], "members": [{"member": "In:Ga:Zn = 1:0:2, cooled at 10 K/ps", "note": "Over 7 of 7 sites, with a standard error of about 0.11. Hops were searched at 7 sites, which lets a form settle lower.", "r²SCAN": 0.37, "HSE06": 0.64, "DD-PBE0": 0.32, "HISS": 0.02, "HSE06, relaxed": 0.59}, {"member": "In:Ga:Zn = 1:1:4, cooled at 10 K/ps", "note": "Over 6 of 6 sites, with a standard error of about 0.14. Hops were searched at 6 sites, which lets a form settle lower.", "r²SCAN": -0.06, "HSE06": 0.16, "DD-PBE0": -0.25, "HISS": -0.36, "HSE06, relaxed": 0.12}, {"member": "In:Ga:Zn = 0:1:2, cooled at 30 K/ps", "note": "Over 7 of 7 sites, with a standard error of about 0.14. Hops were searched at 7 sites, which lets a form settle lower.", "r²SCAN": -0.34, "HSE06": -0.22, "DD-PBE0": -0.74, "HISS": -0.7, "HSE06, relaxed": -0.25}], "agreement": {"margin": 0.2, "all methods": {"on_each_member's_sign": {"agree": 1, "disagree": 0, "too_close_to_tell": 2}, "on_each_pair's_order": {"agree": 3, "disagree": 0}}, "HSE06 against r²SCAN": {"on_each_member's_sign": {"agree": 2, "disagree": 0, "too_close_to_tell": 1}, "on_each_pair's_order": {"agree": 3, "disagree": 0}, "mean_difference": 0.203, "mean_absolute_difference_as_percent_of_the_mean_size": 79.2, "mean_absolute_difference_in_changes_between_members_as_percent_of_their_mean_size": 21.1}, "DD-PBE0 against r²SCAN": {"on_each_member's_sign": {"agree": 2, "disagree": 0, "too_close_to_tell": 1}, "on_each_pair's_order": {"agree": 3, "disagree": 0}, "mean_difference": -0.213, "mean_absolute_difference_as_percent_of_the_mean_size": 83.1, "mean_absolute_difference_in_changes_between_members_as_percent_of_their_mean_size": 49.3}, "HISS against r²SCAN": {"on_each_member's_sign": {"agree": 1, "disagree": 0, "too_close_to_tell": 2}, "on_each_pair's_order": {"agree": 3, "disagree": 0}, "mean_difference": -0.337, "mean_absolute_difference_as_percent_of_the_mean_size": 131.2, "mean_absolute_difference_in_changes_between_members_as_percent_of_their_mean_size": 8.5}, "HSE06, relaxed against r²SCAN": {"on_each_member's_sign": {"agree": 2, "disagree": 0, "too_close_to_tell": 1}, "on_each_pair's_order": {"agree": 3, "disagree": 0}, "mean_difference": 0.163, "mean_absolute_difference_as_percent_of_the_mean_size": 63.6, "mean_absolute_difference_in_changes_between_members_as_percent_of_their_mean_size": 18.3}}}, {"quantity": "the mean over sites of the formation energy at charge −2, in eV", "methods_and_checks": ["Plane-wave PAW DFT in our DFT code, in periodic amorphous cells of about 72 metal atoms that a learned potential quenched and r²SCAN relaxed. r²SCAN found the structures, and the hybrids are single points there. DD-PBE0 has 1/ε∞ of exact exchange, and HISS is a double range-separated hybrid. Each site is an O that was chosen beside its cell's widest void. \"HSE06, relaxed\" is no single point, but has each structure converged again in HSE06. At each charge DFT relaxed starting structures about the site. Where a first round of those gave a form of the wanted sort, with an even number of electrons, a learned potential proposed more. The lowest form of that sort was taken, which needn't be the lowest in the cell. Where hops were searched, it then settled, step by step, into any lower minimum that it reaches with its charge kept, either over less than 0.2 eV or, if that minimum is no hop away, by a way no higher than its lowest hop. The film wasn't annealed about it. The two added O stay bonded: as a molecule at 0, a superoxide at −1 and a peroxide at −2. Unlike other even forms, the molecule was relaxed with spin, as a triplet, and has to keep at least 1.4 of its spin of 2 on its own atoms. Two separate added O may lie lower, and so may the charge −4, as two oxide ions. The first starts lay within about 3.5 Å of the chosen O, and were followed wherever they relaxed to. No dispersion correction was added, which would lower a molecule's energy in the film. Its turning and rattling are treated as harmonic vibrations, which is crude in a wide void. A formation energy has the Fermi level at the same method's conduction edge, counts O from ½O₂ at rest, and has Kumagai and Oba's correction for a charge's images. A level (q/q′) is the Fermi level at which those charges' lowest forms tie. Unless they say otherwise, levels are counted from the same method's conduction edge in the perfect cell, with its atoms at rest, so a positive one is in the band. The valence edge is that cell's highest filled level, and a level under it means that the holes would rather be in the band. Two charges' forms may lie at different places, and what is calculated from both then includes the energy of that move. A site that has no such form, as one that traps nothing, has no value. Two sites that lead to one form count once. The methods share their sites, so they can agree on a difference that is only the sites' scatter. At 30 sites of ten such defects in three compositions, r²SCAN's search was repeated with up to twice the starts and other random shakes. Of their 55 forms, 51 kept their energy within 0.05 eV. The other four differed by 0.3 to 0.5 eV (20 to 35% of r²SCAN's mean gap), two each way, so a search can miss a lower form. In cells four times as large, relaxed again in r²SCAN at the lower cutoff and with no new search, 55 formation energies moved by 0.13 eV, and 39 levels by 0.12 (root mean squares; both about 9% of that gap). Those of charged added O, of two holes and of two trapped electrons moved by up to 0.5. At the same structures, 16 r²SCAN levels differed in VASP by 0.04 eV, and 47 formation energies by 0.08 (root mean squares; 3 and 6% of that gap). From each method's conduction edge, 27 two-electron levels of added O, and of N, F or Cl in an O's place, lay on average 0.60 eV higher in r²SCAN than in the RPA with G₀W₀'s edge, and 0.42 higher in HSE06 (20 and 14% of G₀W₀'s gap). DD-PBE0's and HISS's differed from the RPA's by 2 and 4% of it (root mean squares). No energy or level of this defect in an amorphous film was compared with a measurement, so those and their trends with composition are unchecked. We found no sound measured energy of a peroxide of In, Ga or Zn. In crystals, the enthalpies of making Li₂O₂, SrO₂ and BaO₂ from their metals' oxides and O₂ were compared with measured ones, at 298 K and with r²SCAN's harmonic modes. HSE06's were too high by 0.29 eV for each added O (a root mean square; 49% of their size), which misses our bar of 0.2 eV, DD-PBE0's by 49%, HISS's by 41% and r²SCAN's by 27%. HSE06's changes between metals were off by 17% of the measured changes, within our bar of 50%. HSE06's gap of amorphous InGaZnO₄ is 21% under measured ones, and DD-PBE0's and HISS's are 8 to 9% over."], "members": [{"member": "In:Ga:Zn = 1:0:2, cooled at 10 K/ps", "note": "Over 7 of 7 sites, with a standard error of about 0.11. Hops were searched at 7 sites, which lets a form settle lower.", "r²SCAN": 0.22, "HSE06": 0.27, "DD-PBE0": -0.35, "HISS": -0.79, "HSE06, relaxed": 0.21}, {"member": "In:Ga:Zn = 1:1:4, cooled at 10 K/ps", "note": "Over 6 of 6 sites, with a standard error of about 0.09. Hops were searched at 6 sites, which lets a form settle lower.", "r²SCAN": -0.17, "HSE06": -0.18, "DD-PBE0": -0.99, "HISS": -1.16, "HSE06, relaxed": -0.25}, {"member": "In:Ga:Zn = 0:1:2, cooled at 30 K/ps", "note": "Over 7 of 7 sites, with a standard error of about 0.14. Hops were searched at 7 sites, which lets a form settle lower.", "r²SCAN": -0.77, "HSE06": -0.89, "DD-PBE0": -1.92, "HISS": -1.8, "HSE06, relaxed": -0.93}], "agreement": {"margin": 0.19, "all methods": {"on_each_member's_sign": {"agree": 1, "disagree": 1, "too_close_to_tell": 1}, "on_each_pair's_order": {"agree": 3, "disagree": 0}}, "HSE06 against r²SCAN": {"on_each_member's_sign": {"agree": 2, "disagree": 0, "too_close_to_tell": 1}, "on_each_pair's_order": {"agree": 3, "disagree": 0}, "mean_difference": -0.0267, "mean_absolute_difference_as_percent_of_the_mean_size": 15.5, "mean_absolute_difference_in_changes_between_members_as_percent_of_their_mean_size": 17.2}, "DD-PBE0 against r²SCAN": {"on_each_member's_sign": {"agree": 1, "disagree": 1, "too_close_to_tell": 1}, "on_each_pair's_order": {"agree": 3, "disagree": 0}, "mean_difference": -0.847, "mean_absolute_difference_as_percent_of_the_mean_size": 219.0, "mean_absolute_difference_in_changes_between_members_as_percent_of_their_mean_size": 58.6}, "HISS against r²SCAN": {"on_each_member's_sign": {"agree": 1, "disagree": 1, "too_close_to_tell": 1}, "on_each_pair's_order": {"agree": 3, "disagree": 0}, "mean_difference": -1.01, "mean_absolute_difference_as_percent_of_the_mean_size": 261.2, "mean_absolute_difference_in_changes_between_members_as_percent_of_their_mean_size": 4.0}, "HSE06, relaxed against r²SCAN": {"on_each_member's_sign": {"agree": 2, "disagree": 0, "too_close_to_tell": 1}, "on_each_pair's_order": {"agree": 3, "disagree": 0}, "mean_difference": -0.0833, "mean_absolute_difference_as_percent_of_the_mean_size": 21.6, "mean_absolute_difference_in_changes_between_members_as_percent_of_their_mean_size": 15.2}}}]}